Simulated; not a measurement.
{"formula": "KTc(SO4)2", "space_group": "R-3", "property": "band gap", "method": {"name": "HSE06, without phonons or spin–orbit coupling", "program": "dft", "known_error": "In our one test on a magnet of a 4d or 5d metal HSE06's gap was about 2 eV wider than the measured one, and in 44 magnetic insulators of 3d metals it missed by 0.7 eV on average."}, "notes": ["Coordinates of k are in the reciprocal axes of the conventional cell.", "The remaining notes are on the crystal's structure and ground state.", "r²SCAN can choose the wrong magnetic order, or give one to a crystal that really has none."], "caution": "The crystal's structure or ground state is in some doubt; see the notes after the results.", "values": {"band_gap_eV": 2.38, "gap_type": "direct", "valence_top_at": "zone-boundary point k = (0, 0.5, 1)", "conduction_bottom_at": "zone-boundary point k = (0, 0.5, 1)", "least_direct_gap_eV": 2.38}, "structure": {"cell": {"a": 4.796, "c": 24.056}, "sites": [["K", "3a", 0, 0, 0], ["Tc", "3b", 0, 0, 0.5], ["S", "6c", 0, 0, 0.2397], ["O", "6c", 0, 0, 0.2999], ["O", "18f", 0.0175, 0.3016, 0.2188]], "relaxed_in": "r²SCAN", "starting_structure": "a calculated one from the Alexandria database"}, "ground_state": {"method": "r²SCAN", "program": "dft", "energy_above_hull_meV_per_atom": 26, "band_gap_eV": 0.72, "magnetic_order": "ferromagnetic", "kind_of_order_is_decided_in_this_method": false}, "notes_on_the_results": {"notes": ["Both edges belong to the minority spin.", "The valence bands are as high at a point near k = (0.34, −0.3, 0.52), to within 0.01 eV.", "The remaining notes are on the crystal's structure and ground state.", "The magnetic order is undecided, since the lowest states are too close to rank with confidence.", "A distortion to a lower symmetry strains the crystal by up to 0.6% and shifts atoms by up to 0.07 Å, which is averaged out in the structure that is given."]}, "run_times": {"this_property": ["HSE06 single point with band energies (12 atoms, 60 k-points, bands at 7 k-points, spin-polarised): 55 s on 16 vCPUs (Intel Xeon)."]}}